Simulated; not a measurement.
{"step": "Ti(CH3)2Cp2* → Ti(CH3)2(Cp)* + (Cp)*", "abbreviations": {"Cp": "cyclopentadienyl, C5H5"}, "face": "Ti₅Si₃(0001)", "about": "Part of a network of reactions for the thermal atomic layer deposition of Ti5Si3 on itself. The slab was cut from the crystal at rev-vdW-DF2's lattice (a = 7.444, c = 5.105 Å), and is 7.7 Å thick, with its lowest 53% of atoms held and Si and Ti outermost. In rev-vdW-DF2 it had the lowest surface energy of 13 endings of 3 low-index faces that aren't polar, each in its smallest cell, at chemical potentials midway between those of the film's equilibria with its two neighbouring solids. It's a magnet in rev-vdW-DF2, with up to 0.3 μB on an atom, and the learned potentials that proposed its structures take no spin. In rev-vdW-DF2's tests of this slab with Cl, CO and an adatom, a finer k-mesh than the energies' moved an energy of adsorption by up to 0.005 eV (0.2%), and more held layers by 0.08 eV (3.8%), where the percentages are of those energies' mean size. The moments lie in the slab's held underside, and the calculated crystal has none. They vary by a few μB a cell with the method and the k-mesh, at little cost in energy. r²SCAN+rVV10 would make the clean slab a stronger magnet, and 10 meV an atom lower than without spin, but that state isn't used.", "method": "Plane-wave PAW DFT in our DFT code. rev-vdW-DF2 made the structures and vibrations, from starts that learned potentials proposed, and r²SCAN+rVV10, optB88-vdW and RPBE are single points on those structures. optB88-vdW is close kin to rev-vdW-DF2, so their agreement shows little, and RPBE has no dispersion, so it binds large fragments too weakly. A star marks what is adsorbed. Each fragment is alone in its cell on a clean face, where a film that grows is crowded and rough. Energies are electronic, with no zero-point energy unless they say so. The slab is Ti54Si36, with its lowest 48 atoms held, in a cell of 1.44 nm² by 27.5 Å, with a dipole correction. Its k-mesh is 2×2 shifted for structures and 2×2 shifted for energies, which are extrapolated from a Gaussian smearing of 0.2 eV. Each energy had a search for lower electronic states. rev-vdW-DF2's also tested for a magnet, and the other methods have spin only where it found one. Wavenumbers are with the slab held still, so by the reduced mass the stretch of a bond to one of its atoms is too low, by up to about half where that atom is much the lighter. Reactants and products are each at their lowest found, and apart, from runs that aren't among those timed here. For a metal complex that any cycle doses, a whole silane, H2, O2, O3 and N2O, that is only among the forms in which it lands from the gas. Free molecules and solids were relaxed in rev-vdW-DF2 too, in cells and meshes of their own, and each method has one cutoff for them and the slab. Atoms count as bonded within 1.22 times the sum of their covalent radii plus 0.1 Å, and hollows of different stacking aren't told apart.", "search": "The learned potential PET-MAD began 32 scans, and refined the lowest, which it also tried at 24 other places. Another learned potential climbed from 32 copies of the lowest tops. DFT tried 4 of the lowest paths, and a lower one may exist. Moves between sites and conformers are taken to be faster than the step. One calculator jumped between all these structures, which is the likely cause of any warning on its trajectory's energy.", "known_errors": ["Against 15 barriers of small molecules on Ru, Rh, Ir and NiAl, derived from measurements (three are those of functionals that match molecular beams, one of them RPBE), the mean absolute error was 0.41 eV (46% of the mean size) in rev-vdW-DF2, 0.50 (55%) in r²SCAN+rVV10, 0.35 (39%) in optB88-vdW and 0.16 (18%) in RPBE. On average rev-vdW-DF2 put the 7 from the gas 0.56 eV (77%) too low, the 5 splittings on the surface 0.29 eV (31%) too low and the 3 recombinations 0.28 eV (22%) too high. In rev-vdW-DF2, 29 differences between them of over 0.2 eV (0.87 on average) were 58% off, and 86% had the right sign. So rev-vdW-DF2 missed our pass mark (0.2 eV and 25%, with differences under 50% off and 85% right in sign). RPBE met it. Trends between faces are barely tested. No measured case had a halogen, a precursor or a large ligand, or was on Mo or a silicide.", "In all 26 whole reactions that were checked against tabulated enthalpies (of metal halides, carbonyls and RuO₄), all four methods put the way from the gaseous precursor to the film too far uphill, by a mean 1.6 to 1.9 eV a molecule (47% to 57% of the mean size). Their spread doesn't show this error, and how it's shared among the steps is unknown.", "A random 162 steps were searched again on PET-MAD alone, about three times as hard and from another seed. In rev-vdW-DF2 its top was over 0.1 eV lower (about 14% of a typical barrier) in 24, and that much higher in 11. Only 10 of the lower ones were converged saddles that lead to the products, and those were at most 0.5 eV lower.", "As a test of the program alone, VASP made r²SCAN+rVV10 single points on the same structures for 1099 steps of smaller fragments without spin. Its barriers differed from our DFT code's by a mean 0.004 eV (0.6% of their mean size), and by at most 0.03."], "outcome": "On the lowest proposed path DFT couldn't converge this step's saddle, so the barrier is only an estimate, which may be too high or too low. The top is no stationary point: DFT relaxed it with its reacting coordinates held where PET-MAD's path was highest, and with springs on any other bond within the adsorbate that was about to part. Its distances from the slab were held too, as a first relaxation slid away from that point or was otherwise unsound. ", "reaction_energy_eV": {"rev-vdW-DF2": -2.51, "r²SCAN+rVV10": -2.44, "optB88-vdW": -2.22, "RPBE": -1.46, "range": "1.05 eV, 49% of their mean size (0.29 eV without RPBE)", "signs": "agree"}, "in_rev-vdW-DF2": {"apart": {"Ti(CH3)2Cp2*": "C to 1 Ti (×2); C to 3 Ti; H to 1 Ti", "Ti(CH3)2(Cp)*": "Ti to 3 Si and 4 Ti; C to 1 Ti (×4); H to 1 Ti; C to 3 Ti", "(Cp)*": "C to 2 Ti (×2); C to 1 Ti (×3)"}, "at_the_top": {"bonds_to_the_slab_Å": {"C20–Ti(s)": [2.2], "C26–Ti(s)": [2.26], "C28–Ti(s)": [2.38, 2.39, 2.46], "H29–Ti(s)": [1.96]}, "own_bonds_Å": {"Ti1–C2": 2.18, "Ti1–C6": 2.1, "Ti1–C10": 2.47, "Ti1–C12": 2.42, "C10–C12": 1.41, "Ti1–C14": 2.32, "C12–C14": 1.43, "Ti1–C16": 2.34, "C14–C16": 1.42, "Ti1–C18": 2.42, "C10–C18": 1.41, "C16–C18": 1.42, "C20–C22": 1.43, "Ti1–C24": 2.48, "C22–C24": 1.39, "Ti1–C26": 2.35, "C24–C26": 1.43, "Ti1–C28": 2.66, "C20–C28": 1.5, "C26–C28": 1.51, "C28–H29": 1.15}, "bader_charge_e": -0.75, "bader_charges_e": {"Ti1": 1.72, "C2": -0.38, "C6": -0.39, "C10": -0.1, "C12": -0.11, "C14": -0.18, "C16": -0.16, "C18": -0.11, "C20": -0.3, "C22": -0.09, "C24": -0.12, "C26": -0.39, "C28": -0.47}, "work_function_eV": {"clean": 4.54, "with_it": 3.92}, "d_band_centre_of_the_bonded_atoms_when_clean_eV": 0.95, "moment_of_the_cell_μB": {"clean": 1.9, "with_it": 1.99}, "largest_move_of_a_slab_atom_Å": 0.22, "wavenumbers_cm-1": "10i 45 51 72 76 92 125 139 161 182 194 211 223 231 254 271 282 286 316 349 376 438 486 504 514 535 556 590 594 605 616 659 691 753 787 789 808 812 821 830 834 853 866 880 890 913 1009 1015 1018 1038 1057 1064 1074 1075 1106 1121 1133 1217 1253 1257 1341 1356 1368 1368 1374 1381 1389 1408 1426 1430 1440 2347 2887 2915 2975 2993 3015 3020 3021 3040 3102 3110 3132 3137 3137 3145 3157", "structure_Å": "Ti1 0.00 0.00 4.05; C2 -1.79 -1.11 3.48; H3 -2.61 -0.40 3.31; H4 -2.10 -1.83 4.25; H5 -1.60 -1.66 2.54; C6 -1.16 1.04 5.46; H7 -1.94 1.55 4.87; H8 -1.65 0.39 6.19; H9 -0.57 1.80 5.99; C10 0.24 -1.84 5.68; H11 -0.63 -2.18 6.24; C12 1.11 -0.80 6.05; H13 1.06 -0.22 6.97; C14 2.04 -0.60 4.98; H15 2.85 0.13 4.97; C16 1.75 -1.56 3.97; H17 2.28 -1.69 3.03; C18 0.63 -2.31 4.40; H19 0.14 -3.10 3.83; C20 1.81 1.12 2.09; H21 2.76 0.61 2.27; C22 1.32 2.16 2.95; H23 1.96 2.85 3.51; C24 -0.07 2.21 2.92; H25 -0.69 2.97 3.39; C26 -0.56 1.16 2.08; H27 -1.60 0.85 1.97; C28 0.62 0.42 1.50; H29 0.60 -0.72 1.68; Ti(s) 2.26 1.42 -0.04; Ti(s) -0.79 1.43 -0.15; Ti(s) 0.77 -1.24 -0.20"}}, "notes": ["Ti(CH3)2Cp2* is taken as it lands from the gas, with no full bond from its Ti to the slab. A form with one may be much lower, and may be the one in which it lands on another face."], "doubts": ["Some of these results are doubtful; see the notes after them."], "notes_on_the_results": {"doubts": ["Ti(CH3)2Cp2* has no spin in r²SCAN+rVV10, which would make the slab a stronger magnet. Its energy includes rev-vdW-DF2's change with spin less the clean slab's, of -0.02 eV.", "Ti(CH3)2Cp2* had the program's warning on its electronic state: unconfirmed state.", "Ti(CH3)2(Cp)* has no spin in r²SCAN+rVV10, which would make the slab a stronger magnet. Its energy includes rev-vdW-DF2's change with spin less the clean slab's, of -0.02 eV.", "Ti(CH3)2(Cp)* had the program's warning on its electronic state: unconfirmed state.", "(Cp)* has no spin in r²SCAN+rVV10, which would make the slab a stronger magnet. Its energy includes rev-vdW-DF2's change with spin less the clean slab's, of -0.02 eV.", "(Cp)* had the program's warning on its electronic state: unconfirmed state.", "The top has no spin in r²SCAN+rVV10, which would make the slab a stronger magnet. Its energy includes rev-vdW-DF2's change with spin less the clean slab's, of -0.01 eV.", "The top had the program's warning on its electronic state: unconfirmed state."]}, "run_times": ["a search for a fragment's poses with the learned potential PET-MAD (119 atoms): 1,800 s on 16 vCPUs (Intel Xeon).", "a search for a step's saddles with the learned potential PET-MAD (119 atoms): 3,451 s on 16 vCPUs (AMD EPYC).", "rev-vdW-DF2 search for a saddle and its ends in our DFT code, with the learned potential PET-MAD choosing the steps, 2 runs (119 atoms): 10,087 to 15,189 s each on 16 vCPUs (AMD EPYC).", "rev-vdW-DF2 relaxation of a slab in our DFT code (90 atoms): 550 s on 16 vCPUs (Intel Xeon).", "rev-vdW-DF2 single point on a slab in our DFT code, with a search for lower electronic states, 5 runs (90 to 119 atoms): 37 to 2,242 s each on 16 vCPUs (AMD EPYC, Intel Xeon).", "r²SCAN+rVV10 single point on a slab in our DFT code, with a search for lower electronic states, 2 runs (90 to 119 atoms): 142 to 920 s each on 16 vCPUs (AMD EPYC, Intel Xeon).", "optB88-vdW single point on a slab in our DFT code, with a search for lower electronic states, 2 runs (90 to 119 atoms): 834 to 1,734 s each on 16 vCPUs (AMD EPYC, Intel Xeon).", "RPBE single point on a slab in our DFT code, with a search for lower electronic states, 2 runs (90 to 119 atoms): 937 to 1,301 s each on 16 vCPUs (AMD EPYC).", "searches for saddles and their ends with a learned potential, and not DFT (119 atoms): 19 s on one shared H100.", "rev-vdW-DF2 relaxation of a held top in our DFT code, with the learned potential PET-MAD choosing the steps (119 atoms): 389 s on 16 vCPUs (AMD EPYC).", "rev-vdW-DF2 force constants of an adsorbate by finite differences in our DFT code, 5 runs (119 atoms): 1,239 to 3,141 s each on 16 vCPUs (AMD EPYC, Intel Xeon)."]}